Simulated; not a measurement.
{"formula": "CoNpF6", "space_group": "C2/m", "property": "band gap", "method": {"name": "HSE06, without phonons or spin–orbit coupling", "program": "dft", "known_error": "We have no test on such magnets, and in our tests on four magnetic dioxides of actinides HSE06 missed the measured gap by 0.3 eV on average."}, "notes": ["Whether the gap is direct is judged in the zone of the magnetic cell, which is twice as large as the crystal's primitive cell and folds its bands.", "Excitations within a partly filled d shell can absorb light far below this gap.", "Spin–orbit coupling, which is left out, splits a partly filled f shell, and may change this gap markedly.", "The remaining notes are on the crystal's structure and ground state.", "A partly filled 5f shell has several states in r²SCAN, and a calculation can end in one that is up to 0.1 eV per atom above the lowest, with another gap and another ranking of the magnetic orders. An order of the 5f electrons can distort a crystal far more here than it really does: in our tests it strained a cubic one by 3.5%.", "The ground state's moments on neptunium are the spins alone, without the orbital moments that spin–orbit coupling brings. The real moments on neptunium, and their order, may be quite different, or they may vanish.", "r²SCAN puts the filled 5f levels of neptunium too high and the empty ones too low, so the real gap may be much wider than r²SCAN's, as it was by 1.5 to 2 eV in our tests of three dioxides.", "r²SCAN+U can choose the wrong magnetic order, or give one to a crystal that really has none."], "caution": "Some of these results are doubtful; see the notes after them.", "values": {"band_gap_eV": 3.73, "gap_type": "direct", "least_direct_gap_eV": 3.73, "band_gap_with_spin_orbit_eV": null, "sizes_of_the_largest_moments_within_atomic_spheres_μB": {"Co": 2.66, "Np": 2.59}}, "structure": {"cell": {"a": 9.812, "b": 5.966, "c": 5.687, "beta": 124.62}, "sites": [["Co", "2a", 0, 0, 0], ["Np", "2d", 0, 0.5, 0.5], ["F", "4i", 0.24, 0, 0.3453], ["F", "8j", 0.0496, 0.2429, 0.8095]], "relaxed_in": "r²SCAN+U (U = 2.3 eV on Co)", "starting_structure": "a calculated one from the Alexandria database"}, "ground_state": {"method": "r²SCAN+U", "program": "dft", "energy_above_hull_meV_per_atom": 47, "band_gap_eV": 2.05, "band_gap_with_spin_orbit_eV": 1.9, "magnetic_order": "antiferromagnetic", "kind_of_order_is_decided_in_this_method": false}, "notes_on_the_results": {"notes": ["HSE06's state is the lower of two that were found with the d or f orbitals filled differently, by 2 meV per atom.", "HSE06 with spin–orbit coupling isn't set up here for magnets. The change that the coupling makes in r²SCAN+U would leave a gap of 3.58 eV, but what it does to this partly filled shell there needn't hold in HSE06.", "The remaining notes are on the crystal's structure and ground state.", "The crystal's relaxation began in space group Fm-3m with 8 atoms in the primitive cell, and didn't keep that symmetry.", "The magnetic order is undecided, since the states that were compared may fill their orbitals differently.", "A run with spin–orbit coupling can settle in several states, so it was started both afresh and from the saved density of a run without the coupling. The start from the density gives the values with the coupling, since it ended 95 meV per Np atom below the fresh start, which had a gap of 1.61 eV. These starts can't rule out a still lower state. Each run that read the density was on the DFT code, and its time includes a repeat of the run that saved it."]}, "run_times": {"this_property": ["HSE06 single point with band energies, 2 runs (16 atoms, 36 k-points, bands at 8 k-points, spin-polarised): 4.8 to 7.8 min each on 16 vCPUs (AMD EPYC).", "PBEsol+U single point, 2 runs (16 atoms, 12 k-points, spin-polarised): 7 to 41 s each on 4 vCPUs (Intel Xeon).", "PBEsol+U search for the lowest filling of the orbitals (16 atoms, 12 k-points, spin-polarised, light settings): 3.1 min on 4 vCPUs (Intel Xeon).", "Together these used 3.6 vCPU-hours."]}}